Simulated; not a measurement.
{"formula": "Zr3Pd2Cu", "space_group": "P4/mmm", "property": "plasma frequency and Fermi velocity", "method": {"name": "r²SCAN", "program": "The DFT code and BoltzTraP2 26.3.1", "known_error": "In our tests on 28 metals, its plasma frequencies missed the measured ones by 13% in the median and were mostly too high, most of all in the magnets Fe and FeSn, at 1.7 and 2.6 times the measured."}, "notes": ["BoltzTraP2 interpolated the bands from 2940 irreducible k-points. The sums over the Fermi surface are at 300 K, without spin–orbit coupling. The plasma frequency is Drude's, unscreened. All electrons are taken to have one mean free path λ, which isn't calculated. Correlations that make electrons heavier are left out."], "structure": {"cell": {"a": 3.397, "c": 9.412}, "sites": [["Zr", "1a", 0, 0, 0], ["Zr", "2g", 0, 0, 0.3394], ["Pd", "2h", 0.5, 0.5, 0.1691], ["Cu", "1d", 0.5, 0.5, 0.5]], "relaxed_in": "r²SCAN", "starting_structure": "a calculated one from the Alexandria database"}, "values": {"plasma_frequency_eV": 4.76, "rms_fermi_velocity_1e5_m_per_s": 3.9, "resistivity_times_mean_free_path_1e-16_ohm_m2": 9.44}, "ground_state": {"method": "r²SCAN", "program": "dft", "energy_above_hull_meV_per_atom": 85, "magnetic_order": "none"}, "notes_on_the_results": {"notes": ["On their own k-mesh, these sums have 1.03 states per eV and atom at the Fermi level.", "The resistivity times λ is 9.66 × 10⁻¹⁶ Ω m² in the ab plane and 9.04 along c, with a harmonic mean of 9.44."]}, "run_times": {"this_property": ["r²SCAN single point with band energies, 6 runs (6 atoms, 384 k-points): from 14 s (bands at 84 k-points) to 23 s (bands at 320 k-points) on 4 vCPUs (AMD EPYC), summing to 1.9 min.", "r²SCAN single point with band energies, 4 runs (6 atoms, 384 k-points): from 8 s (bands at 440 k-points) to 15 s (bands at 1,470 k-points) on 16 vCPUs (AMD EPYC), summing to 49 s.", "BoltzTraP2, band interpolation and Boltzmann transport, 5 runs (6 atoms, 7 bands): from 4 s (84 irreducible k-points) to 67 s (2,940 irreducible k-points) on 4 vCPUs (AMD EPYC), summing to 96 s.", "Together these used 27 vCPU-minutes."]}}